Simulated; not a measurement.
{"formula": "Hg3ZnS4", "space_group": "P-43m", "property": "Seebeck coefficient against doping and temperature", "of": {"carriers": "electrons"}, "method": {"name": "Boltzmann equation at a constant relaxation time, on r²SCAN's bands with spin–orbit coupling and without rVV10", "program": "The DFT code and BoltzTraP2 26.3.1", "known_error": "In our tests on 18 doped crystals with gaps under 1 eV in r²SCAN, it missed 76 measured coefficients by 24 μV/K in the median, and nine in ten by under 100."}, "notes": ["BoltzTraP2 interpolated the bands from 133 k-points that symmetry leaves distinct, and misses further points near the edges by about 2 meV.", "The undoped values hang on the gap, and the coefficient above all on the assumption that electrons and holes have the same relaxation time. At 300 K they hold only for a perfect crystal, since a real one's defects can outnumber so few carriers.", "Each mass is that of one parabolic band with as many electrons and the same conductivity or Seebeck coefficient. Those are of the electrons alone, and count the undoped crystal's own among them.", "While one sign of carrier conducts, the coefficient depends on how the relaxation time changes with energy, and not on its length. The second set of values has scattering in proportion to the density of states, which in doped crystals missed measurements by more, nearly always falling short, and sometimes had the wrong sign.", "The highest power factor is sought among the dopings of 10¹⁷ to 10²¹ per cm³ that give the coefficient the carriers' own sign, and leave the Fermi level within 0.5 eV of the gap.", "Doping only moves the Fermi level in the static crystal's bands, which is crude at 10²¹ per cm³. Phonon drag and polarons are left out, and whether the crystal can be so doped or so heated isn't calculated."], "caution": "Some of these results are doubtful; see the notes after them.", "structure": {"cell": {"a": 5.757}, "sites": [["Hg", "3c", 0, 0.5, 0.5], ["Zn", "1a", 0, 0, 0], ["S", "4e", 0.2343, 0.2343, 0.2343]], "relaxed_in": "r²SCAN+rVV10", "starting_structure": "a calculated one from the Alexandria database"}, "values": {"net_doping_per_cm3": [1e+18, 1e+19, 1e+20, 1e+21], "seebeck_coefficient_microvolt_per_K": {"300 K": [-156, -53, null, null], "600 K": [-234, -103, null, null], "900 K": [-167, -143, null, null]}, "seebeck_coefficient_with_scattering_by_density_of_states_microvolt_per_K": {"300 K": [-98, -13, null, null], "600 K": [-169, -38, null, null], "900 K": [-150, -68, null, null]}, "conductivity_over_relaxation_time_1e18_per_ohm_m_s": {"300 K": [0.37, 2.6, null, null], "600 K": [0.34, 2.4, null, null], "900 K": [0.76, 2.3, null, null]}, "undoped_seebeck_coefficient_microvolt_per_K": {"300 K": -544, "600 K": -243, "900 K": -151}, "undoped_seebeck_coefficient_with_scattering_by_density_of_states_microvolt_per_K": {"300 K": -604, "600 K": -266, "900 K": -165}, "undoped_conductivity_over_relaxation_time_1e18_per_ohm_m_s": {"300 K": 0.00081, "600 K": 0.11, "900 K": 0.65}, "undoped_carriers_of_each_sign_per_cm3": {"300 K": 1900000000000000.0, "600 K": 3.1e+17, "900 K": 2.3e+18}, "fermi_level_above_the_conduction_band_bottom_eV": {"300 K": [0.04, 0.2, null, null], "600 K": [0.0, 0.18, null, null], "900 K": [0.02, 0.16, null, null]}, "conductivity_mass_in_electron_masses": {"300 K": [0.077, 0.11, null, null], "600 K": [0.091, 0.12, null, null], "900 K": [0.11, 0.13, null, null]}, "seebeck_mass_in_electron_masses": {"300 K": [0.064, 0.082, null, null], "600 K": [0.072, 0.086, null, null], "900 K": [0.084, 0.093, null, null]}, "highest_power_factor_over_relaxation_time_1e10_W_per_m_K2_s": {"300 K": 0.9, "600 K": 2.6, "900 K": 4.9}, "doping_at_that_power_factor_per_cm3": {"300 K": 1e+18, "600 K": 7e+18, "900 K": 2e+19}, "seebeck_coefficient_at_that_power_factor_microvolt_per_K": {"300 K": -131, "600 K": -121, "900 K": -106}, "gap_of_these_bands_eV": 0.4}, "ground_state": {"method": "r²SCAN+rVV10", "program": "dft", "energy_above_hull_meV_per_atom": 42, "magnetic_order": "none"}, "notes_on_the_results": {"notes": ["The undoped crystal's own electrons and holes change the coefficient by 10 μV/K or more up to 10¹⁸ per cm³ at 600 K and up to 10¹⁸ at 900 K, and the second set's often at heavier doping and lower temperature too. Those values hang on the gap, and on giving electrons and holes the same relaxation time. r²SCAN usually makes a gap too narrow. HSE06 gives these bands a gap of 1.04 eV.", "The bands have a gap of 0.40 eV, against a gap of 0.44 eV without spin–orbit coupling.", "Within 0.3 eV of their bottom, the conduction bands have minima at Γ (one valley).", "A null Seebeck coefficient at one doping is where the Fermi level would lie over 0.5 eV beyond the gap, which wasn't calculated.", "The remaining notes are on the crystal's structure and ground state.", "In r²SCAN+rVV10, a gap as narrow as this crystal's is often half the real one, or less."]}, "run_times": {"this_property": ["r²SCAN single point, 2 runs (8 atoms): 4 s (54 k-points) and 6 s (256 k-points) on 4 vCPUs (AMD EPYC).", "r²SCAN single point with band energies, 2 runs (8 atoms, 128 k-points): 5 s (bands at 2 k-points) and 12 s (bands at 48 k-points) on 4 vCPUs (AMD EPYC).", "r²SCAN+SOC single point with band energies, 3 runs (8 atoms, 5×5×5 k-mesh): from 10 s (bands at 19 k-points) to 21 s (bands at 62 k-points) on 16 vCPUs (AMD EPYC), summing to 44 s.", "r²SCAN+SOC single point with band energies (8 atoms, 5×5×5 k-mesh, bands at 8 k-points): 22 s on 4 vCPUs (AMD EPYC).", "BoltzTraP2, band interpolation and Boltzmann transport (8 atoms, 14 bands, 133 irreducible k-points): 9 s on 4 vCPUs (AMD EPYC).", "BoltzTraP2, band interpolation and search for valleys (8 atoms, 14 bands, 133 irreducible k-points): 9 s on 4 vCPUs (AMD EPYC).", "Together these used 16 vCPU-minutes."]}}